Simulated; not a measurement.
{"reaction": "[Bi(H₂O)₈]³⁺ + C₂H₃O₂⁻ ⇌ [Bi(C₂H₃O₂)(H₂O)₆]²⁺ + 2 H₂O", "what": "Binding of C₂H₃O₂⁻, to give Bi(III) with 1 × acetate, at a net charge of +2", "ligand": {"name": "acetate", "as_a_neutral_molecule": "C₂H₄O₂", "SMILES_without_its_movable_protons,_and_with_its_donors_numbered": "[O-:1]C(C)=[O:2]"}, "about": "An equilibrium in water at 25 °C and infinite dilution, of the sort that decides what wet etches, cleans and polishes dissolve and keep in solution. A complex here has one central atom, and is given in its lowest form found, with whatever number of bound waters that has. Ions and ligands are crossed to fill series, so many of these species would really precipitate, polymerise or react further, or form too slowly to be seen, and none of that is considered.", "series": ["Binding of C₂H₃O₂⁻, to give M(III) with 1 × acetate, at a net charge of +2", "Binding of L, with a charge of −1, to give Bi(III) with 1 × L, at a net charge of +2", "Binding of C₂H₃O₂⁻, to give Bi(III) with n × acetate, at a net charge of +3 − n"], "method": {"solvent": "There are two models of the water, both inside a continuum. The fuller one gives each solute 12 explicit outer waters, beyond any that are bound to its centre. The other has no outer waters. The continuum has no hydrogen bonds, and hydrates small or highly charged ions too weakly, so without outer waters a reaction that neutralises charge is often too favourable by many powers of ten.", "structures": "The learned potential OrbMol-v2, with a cheap continuum and corrections from DFT, searched the number of bound waters, the donors, the protons' places, the shape and the conformation. The lowest forms were then relaxed in B3LYP-D4 by PySCF, in C-PCM water with SMD's radii, with def2-SVP on H to F, def2-TZVP on heavier atoms (less the main groups' f functions), and diffuse functions on N, chalcogens and halogens. They were ranked by their free energy in ωB97M-V, the main method, less 8 kJ/mol for each bound water, which is our estimate of its gain from outer waters. The lowest was given outer waters, as were any close second and any likely form with one or two more bound waters, which may last only among outer ones. The lowest of those was then taken, by that method and the potential's vibrations, or by DFT's own where those were in doubt. It's used in every method. The model with no outer waters uses the form from which that cluster was begun, which needn't be its own lowest. Except under its clusters, a species is described below as it is with no outer waters.", "outer_waters": "The learned potential searched about 250 arrangements of the outer waters on that form, and B3LYP-D4 relaxed the whole of the likeliest cluster in which the solute keeps its protons and ligands. Its vibrations are from one-sided differences of DFT's forces, less the potential's estimate of their anharmonic error. A solute X has the chemical potential of X(H₂O)₁₂, less that of (H₂O)₁₂ at a twelfth of the liquid's concentration. One minimum so stands for the liquid's many arrangements. Bound waters may come off as it relaxes, which leaves more than 12 outer ones, and those further ones are subtracted at water's own chemical potential. The solute's conformation isn't searched again among the waters, so it may keep an inner hydrogen bond that they would really open. A free ligand, or an ion with only water's ligands, usually has the mean of two or three independent searches. Any CCSD(T) value with outer waters is ωB97M-V's, plus what CCSD(T) changes in the reaction without them, in which each proton is for this counted as H₃O⁺ less H₂O. There is none if a species has another form among the waters.", "free_energies": "All methods share the terms for nuclear motion: a rigid rotor with B3LYP-D4's unscaled harmonic vibrations, from differences of its forces, with Grimme's free-rotor entropy for modes under about 100 cm⁻¹. Small imaginary wavenumbers, which waters' nearly free turns often give, count as real. The terms include the spin's multiplicity and the symmetry number, which for a complex and its clusters is that of its donors on the nearest ideal polyhedron, halved if it's chiral and its ligand isn't. A linear complex has the whole molecule's, if that is larger. Other forms, conformers and orbital degeneracy aren't counted. Solutes are at 1 mol/L, and water is the pure liquid.", "energies": "Final energies are single points by PySCF, in the def2-TZVPD basis with density fitting, in SMD's continuum of water at 25 °C, with SMD18's radii for Br and I and at least 2 Å for each metal. Elements past Kr have def2's scalar-relativistic core potentials, and there is no other relativity, no spin–orbit coupling and no counterpoise correction. The second continuum is C-PCM, with 1.2 times the van der Waals radii (1.32 Å for H, and at least 2.4 Å for metals) and no surface tensions. The values in a vacuum are on the same structures. There most ions with two or more negative charges don't bind their last electrons, which only the basis holds in. CCSD(T) is a composite estimate of its basis limit in a vacuum, with ωB97M-V's solvation energy added: Hartree–Fock in quadruple zeta, MP2's correlation extrapolated from triple and quadruple zeta (both by PySCF), and Psi4's DLPNO-CCSD(T) less its local MP2 in triple zeta, with its normal cut-offs, but for a tight one on pairs and looser ones on triples. The bases are jun-cc-pV(n+d)Z for H, B to F and Al to Cl, cc-pwCVnZ for the d block, and aug-cc-pwCVnZ less its highest diffuse shell for the heavier p block, with core potentials from Cu on. The d block's outer cores and the heavier p block's d shells are correlated, and other cores are frozen. On 14 small reactions of ours, the local approximation was 0.014 eV (0.6% of their mean size) from canonical CCSD(T) on average, and at most 0.04 eV (3%), and bound every complex a little too weakly.", "water": "With outer waters, a water molecule's chemical potential is the step from (H₂O)₁₂ to (H₂O)₁₃, by the means of about 16 searches of each. Without them, it's that of one molecule in the continuum, at 55.34 mol/L.", "properties": "Charges, spins and Wiberg's bond orders are of ωB97M-V's orbitals in SMD, in intrinsic atomic orbitals that are built on the free atoms' Hartree–Fock orbitals. The frontier levels are that calculation's too, where the lowest empty one is often a diffuse state, and the dipole is about the centre of mass.", "tests": "Of 464 species that were searched again with twice the starts, 13 came out over 14 kJ/mol lower with outer waters, which is 2.5 powers of ten in a constant, and 13 as much higher. The largest fall was 25 kJ/mol. Of 925 searches of outer waters on ions that had several, 1 ended over 25 kJ/mol above their middle one, or the lower of two. Such a stray is left out, but wouldn't be noticed in a complex with a ligand, which nearly always has only one. In 189 reactions with no outer waters, ωB97M-V/def2-QZVPPD was 2.9 kJ/mol from the main method on average (4.2% of their free energies' mean size). In 189 reactions with no outer waters, ωB97M-V by Psi4 was 0.9 kJ/mol from the main method on average (1.3% of their free energies' mean size).", "runs": "The runs below include those on rival forms, whose warnings needn't apply to the forms that are used."}, "doubts": ["Some of these results are doubtful; see the notes after them."], "results": [{"model": "with 12 outer waters", "equation": "[Bi(H₂O)₈]³⁺ + C₂H₃O₂⁻ ⇌ [Bi(C₂H₃O₂)(H₂O)₆]²⁺ + 2 H₂O", "known_error": "Against 553 binding constants that were measured, or follow from measured constants, ωB97M-V's values with 12 outer waters were 2.5 powers of ten off on average (50% of their mean size), with a mean error of +1.8. The other methods' average misses were: PBE0-D3(BJ) 3.3, r²SCAN-D4 2.9, CCSD(T) 2.5 (on 131). Between like-charged cases that differ only in the ion or the ligand, the 2741 changes were off by 67% of their measured mean size, and 92% of the 1754 of a power of ten or more had the right sign. Within one oxidation state, the 2708 changes were off by 67% of their measured mean size, and 92% of the 1736 of a power of ten or more had the right sign. The check of ωB97M-V, whose marks were 2 powers of ten, 50% and 85%, was missed. For the 270 with a ligand that we class, like this one, as binding by one donor, the mean error was +0.3, with a standard deviation of 1.9. For the 51 with this case's charges, the mean error was +0.3, with a standard deviation of 2.1. For the 3 with this ion, the mean error was +3.4. For the 17 with this ligand, the mean error was +0.6, with a standard deviation of 1.3.", "scatter": "Independent searches of one solute's outer waters scatter by about 6 kJ/mol, which here is a standard deviation of about 1.4 in the value.", "log₁₀ K of binding": {"ωB97M-V": 4.3, "PBE0-D3(BJ)": 5.1, "r²SCAN-D4": 4.3, "CCSD(T)": 6.6}, "agreement": "The 4 methods agree in sign, and span 2.3, or 53% of ωB97M-V's value. They share the structures and the model of the water, whose errors aren't in that spread."}, {"model": "with no outer waters", "equation": "[Bi(H₂O)₈]³⁺ + C₂H₃O₂⁻ ⇌ [Bi(C₂H₃O₂)(H₂O)₆]²⁺ + 2 H₂O", "known_error": "Against 553 binding constants that were measured, or follow from measured constants, ωB97M-V's values with no outer waters were 9.3 powers of ten off on average (185% of their mean size), with a mean error of +9.3. The other methods' average misses were: PBE0-D3(BJ) 10.0, r²SCAN-D4 10.1, LC-ωPBE-D3(BJ) 10.4, CCSD(T) 9.1 (on 188). Between like-charged cases that differ only in the ion or the ligand, the 2741 changes were off by 121% of their measured mean size, and 93% of the 1754 of a power of ten or more had the right sign. Within one oxidation state, the 2708 changes were off by 120% of their measured mean size, and 93% of the 1736 of a power of ten or more had the right sign. The check of ωB97M-V, whose marks were 2 powers of ten, 50% and 85%, was missed. For the 270 with a ligand that we class, like this one, as binding by one donor, the mean error was +6.9, with a standard deviation of 5.1. For the 51 with this case's charges, the mean error was +10.5, with a standard deviation of 5.4. For the 3 with this ion, the mean error was +9.9. For the 17 with this ligand, the mean error was +5.8, with a standard deviation of 2.4.", "log₁₀ K of binding": {"ωB97M-V": 12.3, "PBE0-D3(BJ)": 12.3, "r²SCAN-D4": 12.6, "LC-ωPBE-D3(BJ)": 12.4, "CCSD(T)": 14.7}, "agreement": "The 5 methods agree in sign, and span 2.4, or 20% of ωB97M-V's value. They share the structures and the model of the water, whose errors aren't in that spread.", "in_another_continuum": {"ωB97M-V in C-PCM": 20.5}}], "free_energy's_parts_kJ_per_mol": {"ωB97M-V energy in a vacuum": -1239.7, "ωB97M-V SMD solvation": 1186.2, "B3LYP-D4 nuclear motion, with spin and symmetry": -16.6, "total with no outer waters": -70.1, "ωB97M-V change to the model with outer waters": 45.8, "total with 12 outer waters": -24.4}, "species": [{"species": "[Bi(H₂O)₈]³⁺", "spin": "singlet", "coordination_number": 8, "shape": "square antiprismatic", "bonds_to_the_centre": [{"donor": "H₂O", "B3LYP-D4_lengths_Å": [2.504, 2.509, 2.511, 2.514, 2.514, 2.516, 2.525, 2.53], "ωB97M-V_bond_orders": [0.24, 0.24, 0.23, 0.23, 0.23, 0.23, 0.23, 0.23]}], "ωB97M-V_charges_e": {"Bi": 1.86, "H₂O, on average": 0.14}, "most_positive_proton": {"on": "O", "ωB97M-V_charge_e": 0.435, "B3LYP-D4_bond_length_Å": 0.972}, "ωB97M-V_levels_eV": {"highest filled": -11.112, "lowest empty": 0.342}, "ωB97M-V_dipole_D": 4.78, "ωB97M-V_SMD_solvation_energy_kJ_per_mol": -1848.2, "CCSD_T1_diagnostic": 0.0111, "B3LYP-D4_zero_point_energy_kJ_per_mol": 506.8, "B3LYP-D4_symmetric_stretch_of_the_bonds_to_the_centre_cm⁻¹": 307, "symmetry_number": 8, "searched": {"relaxations by the learned potential": 264, "constitutions ranked by DFT": 14, "forms that DFT began to relax": 6}, "other_forms": [{"form": "[Bi(H₂O)₉]³⁺", "spin": "singlet", "shape": "tricapped trigonal prismatic", "donors": {"H₂O": 9}, "free_energy_above_it_with_no_outer_waters_kJ_per_mol": {"ωB97M-V": 1.1, "PBE0-D3(BJ)": 6.5, "r²SCAN-D4": 0.2, "LC-ωPBE-D3(BJ)": 7.2}}, {"form": "[Bi(H₂O)₇]³⁺", "spin": "singlet", "shape": "capped trigonal prismatic", "donors": {"H₂O": 7}, "free_energy_above_it_with_no_outer_waters_kJ_per_mol": {"ωB97M-V": 16.7, "PBE0-D3(BJ)": 12.4, "r²SCAN-D4": 18.5, "LC-ωPBE-D3(BJ)": 12.3}}], "forms_compared_with_outer_waters": {"about": "Each is from its own search, and as DFT left it. Their free energies are by ωB97M-V and the learned potential's vibrations, and are unsure by about 10 kJ/mol. ", "forms": [{"form": "[Bi(H₂O)₈]³⁺", "spin": "singlet", "shape": "square antiprismatic", "donors": {"H₂O": 8}, "free_energy_kJ_per_mol": 0}, {"form": "[Bi(H₂O)₈]³⁺", "spin": "singlet", "shape": "dodecahedral", "donors": {"H₂O": 8}, "free_energy_kJ_per_mol": 7}]}, "its_clusters_with_outer_waters": [{"hydrogen_bonds_given_to_the_outer_waters": 15, "hydrogen_bonds_taken_from_them": 6, "ωB97M-V_charge_on_them_e": 0.73, "B3LYP-D4_bonds_to_the_centre_Å": {"H₂O": [2.469, 2.471, 2.498, 2.564, 2.564, 2.583, 2.588, 2.599]}, "ωB97M-V_chemical_potential_less_that_with_no_outer_waters_kJ_per_mol": -25.7}, {"hydrogen_bonds_given_to_the_outer_waters": 16, "hydrogen_bonds_taken_from_them": 6, "ωB97M-V_charge_on_them_e": 0.73, "B3LYP-D4_bonds_to_the_centre_Å": {"H₂O": [2.464, 2.497, 2.508, 2.54, 2.566, 2.571, 2.582, 2.61]}, "ωB97M-V_chemical_potential_less_that_with_no_outer_waters_kJ_per_mol": -30.3}]}, {"species": "C₂H₃O₂⁻", "spin": "singlet", "ωB97M-V_most_negative_donor's_charge_e": -0.8, "ωB97M-V_levels_eV": {"highest filled": -9.431, "lowest empty": 1.207}, "ωB97M-V_dipole_D": 5.56, "ωB97M-V_SMD_solvation_energy_kJ_per_mol": -301.2, "CCSD_T1_diagnostic": 0.0168, "B3LYP-D4_zero_point_energy_kJ_per_mol": 126.5, "symmetry_number": 1, "searched": {"relaxations by the learned potential": 132, "constitutions ranked by DFT": 1, "forms that DFT began to relax": 1}, "its_clusters_with_outer_waters": [{"hydrogen_bonds_given_to_the_outer_waters": 0, "hydrogen_bonds_taken_from_them": 5, "ωB97M-V_charge_on_them_e": -0.38, "ωB97M-V_chemical_potential_less_that_with_no_outer_waters_kJ_per_mol": -10.3}, {"hydrogen_bonds_given_to_the_outer_waters": 0, "hydrogen_bonds_taken_from_them": 6, "ωB97M-V_charge_on_them_e": -0.39, "ωB97M-V_chemical_potential_less_that_with_no_outer_waters_kJ_per_mol": -15.6}, {"hydrogen_bonds_given_to_the_outer_waters": 0, "hydrogen_bonds_taken_from_them": 5, "ωB97M-V_charge_on_them_e": -0.39, "ωB97M-V_chemical_potential_less_that_with_no_outer_waters_kJ_per_mol": -14.6}]}, {"species": "[Bi(C₂H₃O₂)(H₂O)₆]²⁺", "spin": "singlet", "coordination_number": 8, "shape": "dodecahedral", "bonds_to_the_centre": [{"donor": "carboxyl O of C₂H₃O₂", "B3LYP-D4_lengths_Å": [2.41, 2.479], "ωB97M-V_bond_orders": [0.32, 0.26]}, {"donor": "H₂O", "B3LYP-D4_lengths_Å": [2.485, 2.519, 2.536, 2.55, 2.562, 2.638], "ωB97M-V_bond_orders": [0.25, 0.23, 0.22, 0.21, 0.2, 0.17]}], "ωB97M-V_charges_e": {"Bi": 1.81, "C₂H₃O₂": -0.6, "H₂O, on average": 0.13}, "most_positive_proton": {"on": "O", "ωB97M-V_charge_e": 0.435, "B3LYP-D4_bond_length_Å": 0.972}, "ωB97M-V_levels_eV": {"highest filled": -10.418, "lowest empty": 0.414}, "ωB97M-V_dipole_D": 10.81, "ωB97M-V_SMD_solvation_energy_kJ_per_mol": -901.6, "CCSD_T1_diagnostic": 0.0139, "B3LYP-D4_zero_point_energy_kJ_per_mol": 508.7, "symmetry_number": 1, "searched": {"relaxations by the learned potential": 528, "constitutions ranked by DFT": 68, "forms that DFT began to relax": 14}, "other_forms": [{"form": "[Bi(C₂H₃O₂)(H₂O)₅]²⁺", "spin": "singlet", "shape": "capped trigonal prismatic", "donors": {"carboxyl O of C₂H₃O₂": 2, "H₂O": 5}, "free_energy_above_it_with_no_outer_waters_kJ_per_mol": {"ωB97M-V": 0.6, "PBE0-D3(BJ)": 1.8, "r²SCAN-D4": 3.6, "LC-ωPBE-D3(BJ)": -1.3}}, {"form": "[Bi(C₂H₃O₂)(H₂O)₇]²⁺", "spin": "singlet", "shape": "square antiprismatic", "donors": {"carboxyl O of C₂H₃O₂": 1, "H₂O": 7}, "free_energy_above_it_with_no_outer_waters_kJ_per_mol": {"ωB97M-V": 17.0, "PBE0-D3(BJ)": 15.7, "r²SCAN-D4": 14.7, "LC-ωPBE-D3(BJ)": 20.2}}], "B3LYP-D4_harmonic_wavenumbers_cm⁻¹": "70i 45i 21 33 46 55 61 64 64 68 72 80 86 94 99 104 129 147 147 162 173 188 204 206 221 232 239 289 357 400 401 412 423 433 459 470 494 520 527 537 588 617 694 972 1018 1050 1349 1394 1421 1476 1524 1564 1565 1565 1566 1568 1571 3048 3135 3175 3736 3738 3740 3741 3742 3744 3815 3818 3819 3820 3820 3824", "B3LYP-D4_atoms_Å": "Bi 0.000 0.000 0.000; O 1.043 0.605 -2.167; C 2.187 0.214 -1.785; C 3.368 0.254 -2.709; O 2.320 -0.250 -0.602; H 4.285 0.487 -2.151; H 3.208 0.977 -3.519; H 3.484 -0.750 -3.149; O -0.538 -1.893 -1.517; O 0.868 0.628 2.314; O -2.083 -0.650 1.482; O -1.958 0.851 -1.416; O 0.398 2.485 0.112; O 0.661 -2.182 1.110; H -2.890 -0.695 0.943; H 1.527 1.341 2.293; H -1.208 -1.658 -2.181; H -0.107 2.918 0.821; H -2.467 1.539 -0.956; H 1.622 -2.243 1.239; H 1.313 -0.121 2.745; H -0.905 -2.652 -1.032; H 0.123 2.927 -0.709; H -1.649 1.270 -2.237; H 0.277 -2.259 2.000; H -2.265 0.036 2.145", "forms_compared_with_outer_waters": {"about": "Each is from its own search, and as DFT left it. Their free energies are by ωB97M-V and the learned potential's vibrations, and are unsure by about 10 kJ/mol. ", "forms": [{"form": "[Bi(C₂H₃O₂)(H₂O)₆]²⁺", "spin": "singlet", "shape": "dodecahedral", "donors": {"carboxyl O of C₂H₃O₂": 2, "H₂O": 6}, "free_energy_kJ_per_mol": 0}, {"form": "[Bi(C₂H₃O₂)(H₂O)₇]²⁺", "spin": "singlet", "shape": "square antiprismatic", "donors": {"carboxyl O of C₂H₃O₂": 1, "H₂O": 7}, "free_energy_kJ_per_mol": 11}]}, "its_clusters_with_outer_waters": [{"hydrogen_bonds_given_to_the_outer_waters": 12, "hydrogen_bonds_taken_from_them": 5, "ωB97M-V_charge_on_them_e": 0.54, "B3LYP-D4_bonds_to_the_centre_Å": {"carboxyl O of C₂H₃O₂": [2.457, 2.619], "H₂O": [2.454, 2.514, 2.535, 2.571, 2.573, 2.578]}, "ωB97M-V_chemical_potential_less_that_with_no_outer_waters_kJ_per_mol": -13.8}], "the_first_cluster's_B3LYP-D4_atoms_Å": "Bi 0.000 0.000 0.000; O 1.161 0.613 -2.266; C 2.303 0.455 -1.752; C 3.554 0.792 -2.509; O 2.395 0.029 -0.548; H 4.364 0.098 -2.245; H 3.865 1.806 -2.207; H 3.374 0.788 -3.591; O -0.279 -1.899 -1.529; O 0.569 0.931 2.328; O -1.957 -0.778 1.410; O -2.086 0.900 -1.219; O 0.334 2.547 -0.154; O 0.815 -1.952 1.359; H -2.440 -1.517 0.957; H 1.548 1.070 2.299; H -1.171 -1.810 -1.960; H -0.183 2.935 0.586; H -2.645 1.234 -0.474; H 1.795 -1.949 1.506; H 0.412 0.218 2.996; H -0.336 -2.746 -1.013; H -0.112 2.860 -0.976; H -1.827 1.699 -1.744; H 0.452 -1.816 2.271; H -2.577 -0.012 1.418; O -3.910 -1.708 -4.823; H -3.319 -1.411 -5.533; H -4.718 -1.183 -4.945; O 3.393 -1.758 2.255; H 4.180 -2.171 1.869; H 3.524 -0.784 2.164; O -2.814 -1.491 -2.309; H -2.733 -0.543 -2.053; H -3.208 -1.526 -3.213; O -3.262 1.624 1.129; H -4.151 1.928 1.365; H -2.621 2.233 1.572; O 0.181 -1.249 3.905; H -0.599 -1.457 4.439; H 0.977 -1.572 4.402; O -0.597 -4.031 0.143; H -0.096 -3.455 0.759; H -1.534 -3.759 0.248; O 3.259 0.949 1.842; H 3.136 0.807 0.876; H 3.929 1.642 1.940; O -3.130 -2.821 0.048; H -3.171 -2.424 -0.857; H -4.030 -3.111 0.261; O -1.085 3.097 -2.459; H -1.580 3.906 -2.658; H -0.563 2.868 -3.271; O -1.154 3.015 2.145; H -1.120 3.727 2.801; H -0.533 2.313 2.454; O 2.574 -2.051 4.875; H 2.974 -2.039 3.973; H 2.627 -2.975 5.165; O 0.560 2.168 -4.397; H 0.865 1.516 -3.718; H 0.133 1.639 -5.087"}], "notes_on_the_results": {"doubts": ["[Bi(C₂H₃O₂)(H₂O)₆]²⁺: In a cluster with outer waters: It has an imaginary wavenumber of 115i cm⁻¹, which was counted as real, so it may not be a minimum."]}, "run_times": ["a search by a learned potential (OrbMol-v2, with a cheap continuum), with single points by B3LYP-D4 in C-PCM water in PySCF, 4 runs (3 to 28 atoms): 18 to 560 s each on 8 vCPUs (AMD EPYC, Intel Xeon).", "relaxation of the likeliest forms by B3LYP-D4 in C-PCM water, in PySCF, 4 runs (26 to 29 atoms): 621 to 1,332 s each on 8 vCPUs (AMD EPYC, Intel Xeon).", "a search by a learned potential (OrbMol-v2, with a cheap continuum), with single points and forces by B3LYP-D4 in C-PCM water in PySCF, 3 runs (26 to 29 atoms): 463 to 991 s each on 8 vCPUs (AMD EPYC).", "relaxation of the likeliest forms by B3LYP-D4 in C-PCM water, in PySCF, 2 runs (3 to 7 atoms): 17 to 29 s each on 4 vCPUs (AMD EPYC).", "vibrations by B3LYP-D4 in C-PCM water, in PySCF, 2 runs (3 to 7 atoms): 5 to 31 s each on 4 vCPUs (AMD EPYC).", "def2-TZVPD single points in PySCF, in four functionals in SMD water, and in ωB97M-V also in C-PCM and a vacuum, 12 runs (3 to 28 atoms): 11 to 1,039 s each on 4 vCPUs (AMD EPYC, Intel Xeon).", "vibrations by B3LYP-D4 in C-PCM water, in PySCF, 6 runs (22 to 29 atoms): 353 to 1,097 s each on 16 vCPUs (AMD EPYC, Intel Xeon).", "a search of outer waters by a learned potential (OrbMol-v2, with a cheap continuum), 9 runs (43 to 65 atoms): 577 to 2,134 s each on 32 vCPUs (AMD EPYC, Intel Xeon).", "relaxation with outer waters by B3LYP-D4 in C-PCM water, in PySCF, 8 runs (43 to 64 atoms): 378 to 1,338 s each on 16 vCPUs (AMD EPYC, Intel Xeon).", "def2-TZVPD single points in PySCF, in three functionals in SMD water, 6 runs (61 to 65 atoms): 803 to 1,162 s each on 32 vCPUs (AMD EPYC, Intel Xeon).", "vibrations with outer waters by B3LYP-D4 in C-PCM water, in PySCF, 12 runs (43 to 62 atoms): 1,061 to 2,798 s each on 32 vCPUs (AMD EPYC, Intel Xeon).", "def2-TZVPD single points in PySCF, in three functionals in SMD water, 3 runs (43 atoms): 897 to 1,159 s each on 8 vCPUs (AMD EPYC).", "def2-TZVPD single points in PySCF, in four functionals in SMD water, and in ωB97M-V also in C-PCM and a vacuum, 2 runs (29 atoms): 676 to 720 s each on 8 vCPUs (AMD EPYC).", "relaxation with outer waters by B3LYP-D4 in C-PCM water, in PySCF (65 atoms): 889 s on 32 vCPUs (AMD EPYC)."]}